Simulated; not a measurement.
{"formula": "Al2SiTe", "space_group": "I-42d", "property": "point defect", "of": {"defect": "Te vacancy"}, "method": {"name": "r²SCAN+rVV10 supercell at one k-point, searched from several starting structures in PBEsol, corrected for its size, and set against HSE06's band edges", "program": "VASP 6.6.1, with our DFT code for the band edges and the permittivity, and pydefect 0.10.1 for the correction", "known_error": "Seven anion vacancies' levels were 0.6 eV from measured ones on average; formation energies were 0.5 eV off for Schottky and Frenkel pairs, nearly all in halides, and a like calculation of neutral oxygen vacancies was 0.8 eV off."}, "notes": ["Charges from +2 to 0 were calculated, in a supercell of 48 atoms whose images lie 11.1 Å apart. There, at one mean-value k-point, away from Γ, VASP relaxed seven defect structures with PBEsol, and then, with r²SCAN+rVV10, the best at each charge that the defect held. A relaxation stops, often at its first step in the second functional, once it is predicted to gain under 4 meV more in the first or 8 meV in the second, and that gain is counted. One that runs out of steps may have up to 50 meV left. The size correction (after Kumagai and Oba) uses a static permittivity of 11.5 to 12.1 by axis.", "The remaining notes are on the crystal's structure and ground state.", "The gap in r²SCAN+rVV10 is typically 20 to 30% too narrow, by our tests.", "With spin–orbit coupling a gap in r²SCAN+rVV10 is usually too narrow, so it needn't be nearer the real one than the gap without."], "caution": "Some of these results are doubtful; see the notes after them.", "structure": {"cell": {"a": 5.941, "c": 11.883}, "sites": [["Al", "8d", 0.2047, 0.25, 0.125], ["Si", "4a", 0, 0, 0], ["Te", "4b", 0, 0, 0.5]], "relaxed_in": "r²SCAN+rVV10", "starting_structure": "a calculated one from the Alexandria database"}, "values": {"host_band_gap_eV": 1.58, "stable_charges": null, "transition_levels": [{"charges": "+2/+1", "above_valence_band_eV": 0.59, "below_conduction_band_eV": 0.99}, {"charges": "+1/0", "above_valence_band_eV": 0.6, "below_conduction_band_eV": 0.98}], "formation_energy_with_fermi_level_at_valence_band_top_eV": {"+2": 1.9, "+1": 2.49, "0": 3.09}, "formation_energy_with_fermi_level_in_mid_gap_eV": 3.09, "growth_for_these_energies": {"favours_the_defect": "most", "chemical_potentials_from_elements_at_0_K_eV": {"Te": -0.88}, "in_equilibrium_with": ["the phases into which the crystal would decompose, in its place", "elemental Al", "solid Al₇Te₁₀ from the Materials Project"]}, "unpaired_electrons": {"+2": 0, "+1": 1, "0": 0}, "capture_of_a_carrier": {"charge_before": 1, "captures": "electron", "zero_phonon_line_eV": 0.98, "relaxation_energy_eV": 0.44, "mean_phonon_energy_meV": 13, "huang_rhys_factor": 33.6, "classical_barrier_to_nonradiative_capture_eV": 0.17, "emission_peak_if_radiative_eV": 0.54, "emission_width_at_300_K_eV": 0.36}}, "ground_state": {"method": "r²SCAN+rVV10", "program": "our DFT code", "energy_above_hull_meV_per_atom": 41, "magnetic_order": "none"}, "notes_on_the_results": {"notes": ["Aligned by the mean electrostatic potential, HSE06's valence-band top lies 0.24 eV below r²SCAN+rVV10's, and its conduction-band bottom 0.11 eV above r²SCAN+rVV10's, whose gap is 1.22 eV with the supercell's settings. These values leave out spin–orbit coupling, which narrows the ground state's gap by 0.12 eV. Unless it is said below, a deep level stays put while those edges move, so its depth changes by that edge's shift.", "At a charge of +2, its 4 nearest Al (at first 2.74 Å away) move about 0.4 Å outwards. At a charge of +1, with one unpaired electron and 58% of the atoms' spin on four Al, its 4 nearest Al (at first 2.74 Å away) move about 0.15 Å outwards. At a charge of 0, its 4 nearest Al (at first 2.74 Å away) move by up to 0.3 Å outwards and 0.6 Å inwards.", "These energies put the crystal 41 meV per atom above its competing phases of other formulas, so it is taken as level with them, which narrows the chemical potentials' range or fixes them.", "At a charge of +1 the defect can capture an electron from the conduction-band bottom, which frees 0.98 eV. The atoms then move, by 7.3 amu^½ Å in mass-weighted distance, and give 0.44 eV to phonons, so the emission peaks at 0.54 eV. Of that relaxation, 0.03 eV is the correction for the cell's size, mostly for the ions' polarisation beyond it. The motion and its forces are only those within the cell. By the forces that set off that motion, the phonons' mean energy is 13 meV, and so the Huang–Rhys factor is 34. That makes the band 0.18 eV wide at half its height in the cold, and 0.36 eV at 300 K. The two states' parabolas cross 0.17 eV up, which is the classical barrier to capture without light. Any error in HSE06's gap passes into these energies. Stiff modes rule the phonons' mean energy, so the Huang–Rhys factor is a lower bound. In our tests in GaN, this method's emission peaks were 0.15 to 0.9 eV too low.", "No run was made at a negative charge, since the search stops where PBEsol shows no level of the defect's own for more electrons, so such a state isn't ruled out.", "A separate search, for the crystal's doping limits, found this defect lower, with a formation energy at the valence-band top of 6.09 eV at a charge of −2. So which charges are stable isn't settled, nor is any level or energy that this undercuts. With the Fermi level at the conduction-band bottom, Si on Te's site and a distant vacancy of Si together cost 1.4 eV less, so there this vacancy may turn into such a pair.", "These numbers aren't settled, and are only for information. The charges that came out stable are +2, +1 and 0.", "The charge +1 is stable by only 0.01 eV, which is within this method's error, so it may not be stable at all."]}, "run_times": {"this_property": ["Our DFT code, r²SCAN single point, 2 runs (8 atoms): 4 s (75 k-points) and 9 s (200 k-points) on 4 vCPUs.", "Our DFT code, r²SCAN single point with band energies, 3 runs (8 atoms, 75 k-points): from 5 s (bands at 6 k-points) to 8 s (bands at 22 k-points) on 4 vCPUs, summing to 20 s.", "Our DFT code, HSE06 single point with band energies (8 atoms, 75 k-points, bands at 3 k-points): 58 s on 16 vCPUs (AMD EPYC).", "Our DFT code, r²SCAN single point with band energies (8 atoms, 5×5×5 k-mesh, bands at 4 k-points): 7 s on 4 vCPUs (AMD EPYC).", "Our DFT code, r²SCAN DFPT Γ-point phonons, permittivity and Born charges with their ground state (8 atoms, 147 k-points, 8×8×8 k-mesh for the density and further k-points of its own for the field's response): 28 s on 16 vCPUs (AMD EPYC).", "pydefect, finite-size charge corrections, 7 runs: 2 to 3 s each on 4 vCPUs (AMD EPYC), summing to 20 s.", "Its runs, timed or not, include those on the perfect crystal, and any on an element, but not those behind its hull of competing phases."]}}